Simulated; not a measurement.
{"formula": "CuAg5Zn2", "space_group": "Amm2", "property": "plasma frequency and Fermi velocity", "method": {"name": "r²SCAN", "program": "The DFT code and BoltzTraP2 26.3.1", "known_error": "In our tests on 28 metals, its plasma frequencies missed the measured ones by 13% in the median and were mostly too high, most of all in the magnets Fe and FeSn, at 1.7 and 2.6 times the measured."}, "notes": ["BoltzTraP2 interpolated the bands from 4956 irreducible k-points. The sums over the Fermi surface are at 300 K, without spin–orbit coupling. The plasma frequency is Drude's, unscreened. All electrons are taken to have one mean free path λ, which isn't calculated. Correlations that make electrons heavier are left out."], "values": {"plasma_frequency_eV": 7.78, "rms_fermi_velocity_1e5_m_per_s": 11.8, "resistivity_times_mean_free_path_1e-16_ohm_m2": 10.3, "lowest_plasma_frequency_eV": 7.22, "highest_plasma_frequency_eV": 8.79, "resistivity_times_mean_free_path_along_best_axis_1e-16_ohm_m2": 8.36, "resistivity_times_mean_free_path_along_worst_axis_1e-16_ohm_m2": 11.7}, "structure": {"cell": {"a": 4.57, "b": 5.667, "c": 9.713}, "sites": [["Cu", "2a", 0, 0, 0], ["Ag", "2b", 0.5, 0, 0.3332], ["Ag", "4d", 0, 0.2452, 0.7536], ["Ag", "4e", 0.5, 0.2476, 0.0785], ["Zn", "2a", 0, 0, 0.5023], ["Zn", "2b", 0.5, 0, 0.8375]], "relaxed_in": "r²SCAN", "starting_structure": "a calculated one from the Open Quantum Materials Database"}, "ground_state": {"method": "r²SCAN", "program": "dft", "energy_above_hull_meV_per_atom": 65, "magnetic_order": "none"}, "notes_on_the_results": {"notes": ["The plasma frequency is 8.79 eV along a, 7.23 along b and 7.22 along c, with a root mean square of 7.78. On their own k-mesh, these sums have 0.26 states per eV and atom at the Fermi level.", "The resistivity times λ is 8.36 × 10⁻¹⁶ Ω m² along a, 11.5 along b and 11.7 along c, with a harmonic mean of 10.3."]}, "run_times": {"this_property": ["r²SCAN single point with band energies (8 atoms, 360 k-points, bands at 112 k-points): 31 s on 4 vCPUs (AMD EPYC).", "r²SCAN single point with band energies, 13 runs (8 atoms, 360 k-points): from 16 s (bands at 283 k-points) to 47 s (bands at 991 k-points) on 16 vCPUs (AMD EPYC), summing to 7.2 min.", "BoltzTraP2, band interpolation and Boltzmann transport, 4 runs (8 atoms, 6 bands): from 10 s (112 irreducible k-points) to 23 s (1,793 irreducible k-points) on 4 vCPUs (AMD EPYC), summing to 56 s.", "BoltzTraP2, band interpolation and Boltzmann transport (8 atoms, 6 bands, 4,956 irreducible k-points): 64 s on 32 vCPUs (AMD EPYC).", "Together these used 2.6 vCPU-hours."]}}